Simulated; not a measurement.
{"formula": "CdIn2SnBr6", "space_group": "P4mm", "property": "electric field gradients and quadrupole couplings", "method": {"name": "r²SCAN+rVV10", "program": "dft", "known_error": "In our tests on 74 crystals, 83 quadrupole couplings of various elements lay typically 10% from the measured ones, and within 25% four times in five, though small ones can be far off."}, "notes": ["The gradients are for atoms at rest. Vzz is the tensor's principal value of largest size. A coupling is the size of eQVzz/h, for the isotope's tabulated quadrupole moment Q (Stone, IAEA, INDC(NDS)-0833, 2021). A site's number counts its element's sites in the structure's order.", "Spin–orbit coupling is left out, which can move the gradients at and beside In and Sn. In our tests it moved some heavy elements' by next to nothing, and Bi's in Bi₂Se₃ by over half.", "The remaining notes are on the crystal's structure and ground state.", "The gap of a halide in r²SCAN+rVV10 is typically 25 to 35% too narrow, by our tests."], "caution": "The crystal's structure or ground state is in some doubt; see the notes after the results.", "values": {"sites": {"Cd": {"Vzz_1e21_V_per_m2": -0.87, "asymmetry": 0.0}, "In": {"Vzz_1e21_V_per_m2": 0.41, "asymmetry": 0.76, "isotope": "115In", "quadrupole_coupling_size_MHz": 7.64, "highest_NQR_line_MHz": 1.21}, "Sn": {"Vzz_1e21_V_per_m2": -6.3, "asymmetry": 0.0}, "Br1": {"Vzz_1e21_V_per_m2": 24.1, "asymmetry": 0.0, "Vzz_axis": "along c (towards a neighbouring Cd)", "isotope": "79Br", "quadrupole_coupling_size_MHz": 180, "highest_NQR_line_MHz": 90.1}, "Br2": {"Vzz_1e21_V_per_m2": 23.5, "asymmetry": 0.0, "Vzz_axis": "along c (towards a neighbouring Sn)", "isotope": "79Br", "quadrupole_coupling_size_MHz": 176, "highest_NQR_line_MHz": 87.8}, "Br3": {"Vzz_1e21_V_per_m2": 18.9, "asymmetry": 0.3, "Vzz_axis": "at right angles to c (towards a neighbouring Cd)", "isotope": "79Br", "quadrupole_coupling_size_MHz": 141, "highest_NQR_line_MHz": 71.7}}}, "structure": {"cell": {"a": 7.803, "c": 5.845}, "sites": [["Cd", "1a", 0, 0, 0], ["In", "2c", 0.5, 0, 0.4191], ["Sn", "1b", 0.5, 0.5, 0.0197], ["Br", "1a", 0, 0, 0.5559], ["Br", "1b", 0.5, 0.5, 0.5516], ["Br", "4d", 0.241, 0.241, 0.1015]], "relaxed_in": "r²SCAN+rVV10", "starting_structure": "a calculated one from the Alexandria database"}, "ground_state": {"method": "r²SCAN+rVV10", "program": "dft", "energy_above_hull_meV_per_atom": 99, "magnetic_order": "none"}, "notes_on_the_results": {"notes": ["By Löwdin's projections, Br1's p orbital along the axis of Vzz holds 1.78 electrons, and the two across it 1.92 each on average; Br2's p orbital along the axis of Vzz holds 1.62 electrons, and the two across it 1.89 each on average; Br3's p orbital along the axis of Vzz holds 1.73 electrons, and the two across it 1.86 each on average. These counts move charge from anions to cations, so they compare only between sites with like neighbours, and to about 0.03 electron. In our tests such counts followed large changes of a gradient, but not always those of about 10%.", "The remaining notes are on the crystal's structure and ground state.", "The crystal's strongest bonds, judged by their lengths, formed layers before its relaxation, and now form a three-dimensional network."]}, "run_times": {"this_property": ["r²SCAN+rVV10 single point with electric field gradients (10 atoms, 175 k-points): 41 s on 4 vCPUs (Intel Xeon).", "r²SCAN+rVV10 single point (10 atoms, 175 k-points): 56 s on 4 vCPUs (Intel Xeon).", "Together these used 6.5 vCPU-minutes."]}}